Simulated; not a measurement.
{"formula": "In2TeSe4", "space_group": "I4/m", "property": "point defect", "of": {"defect": "Se on In's site"}, "method": {"name": "HSE06 supercell at one k-point, with the atoms held where r²SCAN+rVV10 left them after a search in PBEsol, and corrected for its size", "program": "VASP 6.6.1, with our DFT code for the band gap and the permittivities, and pydefect 0.10.1 for the correction", "known_error": "This sort of defect wasn't checked systematically, but donors' levels deeper than 0.1 eV were 0.3 eV from measured ones on average, and anion vacancies' 0.5 eV."}, "notes": ["Charges from +3 to −1 were calculated, in a supercell of 56 atoms whose images lie 12.8 Å apart. There, at one mean-value k-point, away from Γ, VASP relaxed 17 defect structures with PBEsol, and then, with r²SCAN+rVV10, the best at each charge that the defect held. A relaxation stops, often at its first step in the second functional, once it is predicted to gain under 4 meV more in the first or 8 meV in the second, and that gain is counted. One that runs out of steps may have up to 50 meV left. The size correction (after Kumagai and Oba) uses a static permittivity of 10 to 23 by axis.", "Only the nearest neighbours are listed, so longer bonds may be left out.", "The remaining notes are on the crystal's structure and ground state.", "The gap in r²SCAN+rVV10 is typically 20 to 30% too narrow, by our tests."], "values": {"host_band_gap_eV": 2.05, "stable_charges": [3, 1, 0, -1], "further_charges_may_be_stable": true, "transition_levels": [{"charges": "+3/+1", "above_valence_band_eV": 0.33, "below_conduction_band_eV": 1.72}, {"charges": "+1/0", "above_valence_band_eV": 0.72, "below_conduction_band_eV": 1.33}, {"charges": "0/-1", "above_valence_band_eV": 0.74, "below_conduction_band_eV": 1.32}]}, "structure": {"cell": {"a": 7.566, "c": 6.965}, "sites": [["In", "4d", 0, 0.5, 0.25], ["Te", "2a", 0, 0, 0], ["Se", "8h", 0.1891, 0.3236, 0]], "relaxed_in": "r²SCAN+rVV10", "starting_structure": "a calculated one from the Alexandria database"}, "ground_state": {"method": "r²SCAN+rVV10", "program": "our DFT code", "energy_above_hull_meV_per_atom": 0, "magnetic_order": "none"}, "notes_on_the_results": {"notes": ["VASP then ran HSE06 on five of the defect's structures and on the perfect cell, with the atoms held. Those are the states that were stable in r²SCAN or might become so, and the hybrid hasn't tested any other charge. The valence-band top is the perfect cell's highest level, moved by r²SCAN's step from its k-point to the true top, and the gap of 2.1 eV is HSE06's by our DFT code. These values leave out spin–orbit coupling, which hardly changes the ground state's gap.", "As the Fermi level rises through the gap, the defect's charge goes from +3 to +1, then 0, then −1. (+3/+1) lies 0.33 eV above the valence-band top and 1.72 eV below the conduction-band bottom. It takes more than one electron at once, and there the charge +2 lies at most 0.33 eV higher (which is what a free hole adds to the charge of +1), so the size of any negative U isn't known. (+1/0) lies 0.72 eV above the valence-band top and 1.33 eV below the conduction-band bottom. (0/−1) lies 0.74 eV above the valence-band top and 1.32 eV below the conduction-band bottom.", "Counting from the valence-band top, the study from r²SCAN+rVV10's energies, in the same gap, has (+1/0) at 0.72 eV; (0/−1) at 0.80 eV.", "At a charge of +3, it has 3 Se at 2.42 to 2.49 Å, where In had 4 Se at 2.62 Å (of which 1 Se is now 3.14 Å away), and lies 0.4 Å off the site. At a charge of +1, it has 4 Se at 2.42 to 2.69 Å, where In had 4 Se at 2.62 Å, and lies 0.3 Å off the site. At a charge of 0, with one unpaired electron and 68% of the atoms' spin on two Se, it has 3 Se at 2.42 to 2.68 Å, where In had 4 Se at 2.62 Å (of which 1 Se is now 3.27 Å away), and lies 0.7 Å off the site. At a charge of −1, it has 3 Se at 2.45 to 2.70 Å, where In had 4 Se at 2.62 Å (of which 1 Se is now 3.68 Å away), and lies 1.0 Å off the site.", "The charge 0 is stable by only 0.01 eV, which is within this method's error, so it may not be stable at all. In the study in r²SCAN, the last hole at a charge of +3 is bound hardly more deeply, if at all, than one that traps itself in the perfect crystal, which gains perhaps 0.20 eV with its self-interaction avoided. So it may belong or pass to the host, and that charge may not be stable. The study in r²SCAN doesn't count a charge of +3, since a carrier is too loosely held there. By that study one hole traps itself in the perfect crystal, and gains perhaps 0.20 eV. So the last hole may belong or pass to the host, and that charge may not be stable."]}, "run_times": {"this_property": ["Our DFT code, r²SCAN single point, 2 runs (7 atoms): 5 s (45 k-points) and 33 s (192 k-points) on 4 vCPUs (Intel Xeon Platinum 8488C).", "Our DFT code, r²SCAN single point with band energies, 5 runs (7 atoms): from 5 s (45 k-points, bands at 43 k-points) to 15 s (45 k-points, bands at 57 k-points) on 4 vCPUs, summing to 53 s.", "Our DFT code, HSE06 single point with band energies (7 atoms, 45 k-points, bands at 7 k-points): 72 s on 16 vCPUs (Intel Xeon).", "Our DFT code, r²SCAN DFPT Γ-point phonons, permittivity and Born charges with their ground state (7 atoms, 72 k-points, 6×6×6 k-mesh for the density and further k-points of its own for the field's response): 3.3 min on 4 vCPUs (Intel Xeon Platinum 8375C).", "pydefect, finite-size charge corrections, 26 runs: 1 to 4 s each on 4 vCPUs (AMD EPYC), summing to 67 s.", "Its runs, timed or not, include those on the perfect crystal, and the semilocal search for the defect's structures."]}}